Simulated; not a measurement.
{"title": "On amorphous SiO₂ with 1.4 free OH per nm², TaCl₅ converts the oxide: one Si atom leaves with Cl ligands, and the rest of the reagent stays", "sort": "conversion", "process": "A model of a step in thermal atomic layer etching. Materials and reagents are varied systematically, so this pair needn't be a known or workable etch.", "surface": "amorphous SiO₂ with 1.4 free OH per nm². The reacting atom is one of the top Si atoms, chosen for its low coordination. It starts with 4 O as neighbours.", "notation": "Each energy is that of its equation's right side less the left, so it's negative where energy is released. What isn't in square brackets is a gas.", "series": [{"series": "On oxides, TaCl₅ converts the oxide: a metal atom leaves with Cl ligands, and the rest of the reagent stays", "what_changes": "the surface", "here": "amorphous SiO₂ with 1.4 free OH per nm²"}, {"series": "On amorphous SiO₂ with 1.4 free OH per nm², a reagent converts the oxide: one Si atom leaves with Cl ligands, and the rest of the reagent stays", "what_changes": "the reagent", "here": "TaCl₅"}], "method": {"slab": "The slab was cut from a glass that the learned potential PET-MAD-S 1.6 quenched from the melt, and that r²SCAN+rVV10 relaxed to zero stress. Its lower part is held, and the cut bonds there are capped with H or OH. That potential chose which silanols to condense, and annealed the top, and r²SCAN+rVV10 then chose among several forms. For this record DFT relaxed all but the 34 held atoms of the slab's 95 (Si₂₉H₈O₅₈), in a periodic cell of 12.05 by 12.04 Å at 91° (1.45 nm²) that is 30 Å high.", "dft": "Plane-wave PAW DFT in our DFT code, with a cutoff of 570 eV (around which the plane waves fade out), the Γ point alone, Gaussian smearing of 0.02 eV and a dipole correction. Each gas is one molecule in a box, at the same cutoff. Structures were converged on r²SCAN+rVV10's own forces, to 0.03 eV/Å unless a doubt says otherwise, by our optimiser, in which a learned potential only chooses the next point. Each energy is then a single point with a search for lower electronic states, magnetic ones included. The values in HSE06-D3(BJ), rev-vdW-DF2, RPBE and ωB97M-V are such single points on r²SCAN+rVV10's structures, and not those methods' own minima or saddles. RPBE has no dispersion term, so can put a state that dispersion binds, as it does a large adsorbed molecule, far too high.", "search": "Each changed surface was searched with the potential PET-MAD-S 1.6, learned from r²SCAN without spin, with D3(BJ) added, in 480 relaxations from random starts, short hot dynamics, ligands placed anew and hops of anions. Only forms in which every ligand is whole and bonded to some metal atom or the new centre, and no other metal atom has moved by over 1.6 Å, were counted. None was counted in which a bridge between two other Si has opened. Those counts include a deeper search, from new starts and with more moves of anions, for the surface with 1 Ta in place of its Si atom, and 1 Cl adsorbed. Molecules' shapes and spins were searched with the learned potential OrbMol-v2. DFT relaxed the lowest one or few of each, and its own lowest is given. A lower form may exist."}, "known_errors": ["This sort of step hasn't been checked against measurements on surfaces.", "A search with twice the effort and another seed led DFT to a form of one of the changed surfaces over 0.1 eV lower in 11 of 46 repeated cases (by up to 1.33 eV). Those repeats were made without any deeper search. On halides, slabs with 1.5 to 2.1 times the atoms changed 12 cases' energies by 0.076 eV on average (2.1% of their mean size), and by at most 0.22. VASP, on the same structures and where it found the same total moments, changed 26 cases' energies by 0.035 eV on average (1.3% of their mean size), and by at most 0.18. A finer k-mesh changed 24 cases' energies by 0.007 eV on average (0.2% of their mean size), and by at most 0.08.", "With two or more ligands on the atom, one search alone can miss a far lower form. ", "Molecules and crystals passed our check of the changes between like cases, against measured or tabulated enthalpies, which include the vibrations that these energies lack. r²SCAN+rVV10's mean errors, with their shares of the enthalpies' mean size, were 0.17 eV (5%) for 19 sublimations of halides, 0.10 eV (9%) for 13 gaseous dimers and adducts, 0.31 eV (33%) for 9 gas reactions that each exchange two to four F for Cl (half of it from InF₃ alone) and 0.33 eV (35%) for 4 reactions that form gaseous acetylacetonates. In the first two groups its values mostly lie above the enthalpies. On r²SCAN+rVV10's structures the four shares were 4, 8, 50 and 52% in HSE06-D3(BJ); 11, 10, 39 and 46% in rev-vdW-DF2; 43, 42, 41 and 53% in RPBE; 4, 5, 35 and 24% in ωB97M-V.", "Energies are electronic ones, extrapolated to no smearing, with no zero-point, thermal or entropy terms and no spin–orbit coupling. They hold for this slab and coverage, and the slab's size wasn't varied for this case.", "These are differences between minima. No barrier was calculated, nor any decomposition of the ligands, and each gas is the one written molecule, though some would condense or form larger ones.", "A conversion counts from the free reagent and the bare surface, so it includes the binding of all that stays. The merely adsorbed reagent may lie far lower, so a negative value doesn't show that the oxide is etched."], "doubts": ["This is one patch of 1.5 nm² of one glass, whose sites differ from each other and from other patches'. It has strained small rings, and hollows about 5 Å deep. Its two silanols are a vicinal pair, with no hydrogen bond. One top Si is strongly flattened, and may be unusually reactive.", "The reacting Si is in a strained three-membered ring, so it's probably more reactive than most of a silica surface."], "values": [{"quantity": "energy of the conversion", "definition": "[the starting surface] + TaCl₅ → [the surface with 1 Ta in place of its Si atom, and 1 Cl adsorbed] + SiCl₄", "eV": {"r²SCAN+rVV10": -0.25, "HSE06-D3(BJ)": -0.35, "rev-vdW-DF2": -0.18, "RPBE": 0.05, "ωB97M-V": -0.35}, "agreement": "The 4 methods with dispersion agree on the sign, and span 0.17 eV, or 68% of r²SCAN+rVV10's value. RPBE, without dispersion, has the opposite sign to r²SCAN+rVV10."}], "notes": ["In the search for the surface with 1 Ta in place of its Si atom, and 1 Cl adsorbed, the learned potential met a form 0.40 eV below its own lowest, in which a bridge between two other Si had opened, and which DFT didn't calculate. That form was passed over, so the state may be metastable.", "In the converted surface, 1 of the surface's own O has changed site. That state's energy includes this, on which the methods can differ much."], "states": {"about": "All of these are r²SCAN+rVV10's, unless a key names another method. An atom's number is its place in the cell, and a bonded neighbour is any atom within about 1.3 times the sum of the covalent radii. A slab's gap and edges are those of the whole thin slab at its k-points, surface states and underside included, so they aren't the material's own. Where a molecule has no bound empty level, its LUMO is a state of its box. The dipole is the whole cell's, and is positive where its positive end is on top. Numbers differ from state to state. Positions are those of the reacting atom, its ligands and their bonded neighbours, or of the atoms around a vacancy, with the vacuum along +z.", "each": [{"state": "the starting surface", "formula": "Si₂₉H₈O₅₈", "bonded_neighbours_Å": {"Si79": "O94 1.62, O70 1.62, O68 1.65, O80 1.67"}, "bonds_that_tie_it_to_the_surface_Å": {"Si79": [1.62, 1.65, 1.67]}, "bader_charges_e": {"Si79": 3.34}, "gap_eV": {"r²SCAN+rVV10": 5.78, "HSE06-D3(BJ)": 6.88}, "band_edges_from_the_vacuum_eV": {"r²SCAN+rVV10": {"highest_filled": -7.85, "lowest_empty": -2.07}, "HSE06-D3(BJ)": {"highest_filled": -8.77, "lowest_empty": -1.89}}, "dipole_e_Å": -0.31, "positions_Å": "O68 11.74 6.12 13.35; O70 9.80 6.16 15.10; Si79 11.40 6.35 14.95; O80 12.15 7.78 15.38; O94 12.05 5.18 15.87"}, {"state": "TaCl₅", "formula": "TaCl₅", "bonded_neighbours_Å": {"Ta1": "Cl5 2.27, Cl4 2.27, Cl6 2.27, Cl2 2.32, Cl3 2.32"}, "bader_charges_e": {"Ta1": 2.56, "Cl6": -0.5}}, {"state": "the surface with 1 Ta in place of its Si atom, and 1 Cl adsorbed", "formula": "TaSi₂₈H₈O₅₈Cl", "other_starts_relaxed_by_dft_lie_higher_by_eV": [0.0, 0.11, 0.17], "bonded_neighbours_Å": {"Ta95": "O70 1.91, O68 1.91, O93 1.92, O79 1.96, Cl96 2.29"}, "bonds_that_tie_it_to_the_surface_Å": {"Ta95": [1.91, 1.91, 1.96]}, "ligands'_bonds_to_metal_atoms_Å": ["Cl: Cl96–Ta95 2.29"], "bader_charges_e": {"Ta95": 2.94, "Cl96": -0.56}, "gap_eV": {"r²SCAN+rVV10": 4.67, "HSE06-D3(BJ)": 5.92}, "band_edges_from_the_vacuum_eV": {"r²SCAN+rVV10": {"highest_filled": -7.87, "lowest_empty": -3.2}, "HSE06-D3(BJ)": {"highest_filled": -8.79, "lowest_empty": -2.86}}, "dipole_e_Å": -0.65, "positions_Å": "O68 11.77 6.17 13.50; O70 9.50 5.47 15.01; O79 12.41 7.93 15.58; O93 9.77 8.00 15.33; Ta95 11.04 6.57 15.22; Cl96 11.79 5.34 17.00"}, {"state": "SiCl₄", "formula": "SiCl₄", "bonded_neighbours_Å": {"Si1": "Cl3 2.02, Cl2 2.02, Cl5 2.02, Cl4 2.02"}, "bader_charges_e": {"Si1": 3.03, "Cl2": -0.76, "Cl3": -0.76, "Cl4": -0.76, "Cl5": -0.76}, "homo_lumo_gap_eV": {"r²SCAN+rVV10": 7.09, "HSE06-D3(BJ)": 7.9}, "positions_Å": "Si1 8.27 8.19 8.22; Cl2 9.40 6.59 7.73; Cl3 6.59 7.57 9.15; Cl4 9.31 9.40 9.46; Cl5 7.77 9.21 6.54"}]}, "run_times": ["r²SCAN+rVV10 relaxation in our DFT code, with the learned potential PET-MAD choosing the steps, 5 runs (95 to 96 atoms): 50 to 168 s each on 16 vCPUs (AMD EPYC, Intel Xeon).", "r²SCAN+rVV10 single point in our DFT code, with a search for lower electronic states, 5 runs (95 to 96 atoms): 76 to 177 s each on 16 vCPUs (AMD EPYC, Intel Xeon).", "search for low forms with the learned potential PET-MAD and D3(BJ), 5 runs (95 to 98 atoms): 1,978 to 6,068 s each on 16 vCPUs (AMD EPYC, Intel Xeon).", "rev-vdW-DF2 single point in our DFT code, with a search for lower electronic states, 2 runs (95 to 96 atoms): 67 to 82 s each on 16 vCPUs (AMD EPYC, Intel Xeon).", "RPBE single point in our DFT code, with a search for lower electronic states, 2 runs (95 to 96 atoms): 34 to 51 s each on 16 vCPUs (AMD EPYC, Intel Xeon).", "HSE06-D3(BJ) single point in our DFT code, with a search for lower electronic states (95 atoms): 17 s on one H200.", "ωB97M-V single point in our DFT code, with a search for lower electronic states (95 atoms): 24 s on one H200.", "search for a molecule's low forms with the learned potential OrbMol-v2, 2 runs (5 to 6 atoms): 12 to 13 s each on 8 vCPUs (AMD EPYC, Intel Xeon).", "r²SCAN+rVV10 relaxation of a molecule in our DFT code, with the learned potential OrbMol-v2 choosing the steps, 2 runs (5 to 6 atoms): 17 to 29 s each on 16 vCPUs (AMD EPYC).", "r²SCAN+rVV10 single point of a molecule in our DFT code, with a search for lower electronic states, 2 runs (5 to 6 atoms): 31 to 105 s each on 8 vCPUs (AMD EPYC).", "rev-vdW-DF2 single point of a molecule in our DFT code, with a search for lower electronic states, 2 runs (5 to 6 atoms): 20 to 66 s each on 8 vCPUs (AMD EPYC).", "RPBE single point of a molecule in our DFT code, with a search for lower electronic states, 2 runs (5 to 6 atoms): 10 to 36 s each on 8 vCPUs (AMD EPYC).", "HSE06-D3(BJ) single point of a molecule in our DFT code, with a search for lower electronic states (6 atoms): 8 s on one H200.", "ωB97M-V single point of a molecule in our DFT code, with a search for lower electronic states (6 atoms): 14 s on one H200.", "HSE06-D3(BJ) single point in our DFT code, with a search for lower electronic states (96 atoms): 14 s on one H100.", "ωB97M-V single point in our DFT code, with a search for lower electronic states (96 atoms): 30 s on one H100.", "HSE06-D3(BJ) single point of a molecule in our DFT code, with a search for lower electronic states (5 atoms): 25 s on 8 vCPUs (AMD EPYC).", "ωB97M-V single point of a molecule in our DFT code, with a search for lower electronic states (5 atoms): 87 s on 8 vCPUs (AMD EPYC)."]}